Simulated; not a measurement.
{"material": "amorphous Mg₇₀Cu₂₁Au₉", "nominal_atomic_percent": {"Au": 9.0, "Cu": 21.0, "Mg": 70.0}, "how_its_cells_were_made": "The learned potential PET-MAD-S 1.6 cooled 6 melts of about 100 atoms (starting temperature 1400 to 1600 K) at 15 to 17 K/ps, with its pressure corrected to DFT's, to 45% of their starting temperature, and then to 300 K in a few ps. VASP, in r²SCAN at one k-point, without spin, then relaxed each glass's atoms and volume at 0 K. So fast a quench leaves more disorder than a real glass has, and the composition may really crystallise or unmix.", "cells": 6, "density": {"method": "The volume that VASP's r²SCAN gave after the learned potential's quench.", "known_error": "Against 31 measured amorphous metals it was 3% high on average, and its root-mean-square error in a change was 9%.", "g_per_cm3": 4.22}, "resistivity": {"method": "Calculated by the Kubo–Greenwood formula, in r²SCAN without spin, by our plane-wave PAW DFT code, at 500 eV on a shifted 3×3×3 mesh. The formula's delta function is broadened to a half-width of 0.1 eV at 1/e of its height. The cells' conductivities are averaged over the axes and then over the cells. The structure is VASP's relaxed one, with no thermal motion, so the temperature enters only by the Fermi function. Spin–orbit coupling, localisation beyond the cell, and a real sample's impurities, voids and surfaces are left out.", "known_error": "It narrowly missed our bar on 93 measured amorphous metals with under 40% of Mn, Fe and Co. It was about 10% low on average, and the root-mean-square error of the logarithm was 26% (32% among films), against 53% for one constant. By a split made afterwards, the 71 that are based on transition metals give 21% against 28%, with 83% of clearly different pairs in the right order, where our bar is 85%. All ten that measure over 300 µΩ cm came out at 0.4 to 0.7 of that. Only one of the 93 held nitrogen, and none was a boride or phosphide of an early transition metal.", "numerical_tests": "In tests on other cells, a 4×4×4 mesh moved seven resistivities by −2 to +7%. In PBEsol, 200 atoms moved three glasses' by about 1%, and raised a better conductor's by 19%. Our own sum on VASP's matrix elements agreed within 3% in three cells, in r²SCAN and PBEsol.", "cautions": ["Some of these results are doubtful; see the notes after them."], "at_300_k_microohm_cm": 60.1, "its_standard_error_over_the_cells": 3.0, "by_cell_microohm_cm": {"1": 54.2, "2": 70.8, "3": 53.4, "4": 64.8, "5": 61.0, "6": 60.1}, "at_other_broadenings_microohm_cm": {"0.05 eV": 66.0, "0.2 eV": 66.4, "0.4 eV": 74.2}, "notes_on_the_results": {"cautions": ["In cells 1, 3, 4, 5 and 6, the program found no broadening at which the conductivity is level at 300 K.", "Among the 16 checked alloys that were calculated at under 100 µΩ cm, one constant did nearly as well as this method (27% against 24%), and so good a conductor can need a larger cell."]}}, "thermal_conductivity": {"method": "The electrons' part is from the same Kubo–Greenwood sums, in r²SCAN without spin, by our plane-wave PAW DFT code. The vibrations' part is by the harmonic theory of Allen and Feldman, in r²SCAN without spin, by our plane-wave PAW DFT code. That relaxed the atoms of cells 1 and 2 again, and found the force constants by perturbation theory, at 500 eV and Γ with the levels smeared by 0.2 eV. They were interpolated to 4×4×4 wavevectors, and the theory's delta function was given a standard deviation of 0.57 to 0.59 meV. The structure is frozen at every temperature. Anharmonicity and the long free paths of sound waves are left out.", "known_error": "It failed our check on 17 totals from laboratories, with a root-mean-square error of the logarithm of 44%, against 42% for a guess from one resistivity for all. Without one paper's three Fe–Sn films, whose values are indirect, those are 27 and 39%. By a split made afterwards, the seven non-magnetic ones, all bulk glasses of Zr or Pd, give 9 and 15%, but are too few to judge by. The electrons' part has the resistivity's error. In five non-magnetic glasses the vibrations' part was 0.4 to 0.8 of what the measured total leaves after the Wiedemann–Franz law. Only room temperature was compared.", "total_at_300_k_w_per_m_k": 11.2, "electrons_part_at_300_k_w_per_m_k": 10.7, "their_lorenz_number_v2_per_k2": 2.15e-08, "vibrations_part_at_300_k_w_per_m_k": 0.48, "total_by_temperature_w_per_m_k": {"100 K": 4.5, "150 K": 6.33, "200 K": 7.99, "250 K": 9.59, "300 K": 11.2, "400 K": 14.7, "500 K": 18.5, "600 K": 22.8}}, "thermopower": {"method": "The same Kubo–Greenwood sums, in r²SCAN without spin, by our plane-wave PAW DFT code.", "known_error": "It isn't converged in the mesh or the broadening, and halving or doubling that flipped its sign in about a third of 270 alloys. In three papers' nine glasses, eight of them based on Ca or Ga, its sign was right, and its root-mean-square error was 4 µV/K, against 6 for guessing zero. It didn't follow their changes with composition.", "at_300_k_microvolt_per_k": -0.3, "its_standard_error_over_the_cells": 3.0, "at_other_broadenings_microvolt_per_k": {"0.05 eV": -2.2, "0.2 eV": 0.7}}, "density_of_states": {"method": "Our sums over the same levels, in r²SCAN without spin, by our plane-wave PAW DFT code, each broadened by exp(−x²/s²) with s = 0.15 eV, and counting both spins.", "known_error": "It wasn't checked against measurements. A measured Sommerfeld coefficient is larger than the bare one, by the electrons' coupling to vibrations and spins.", "at_the_fermi_level_per_ev_and_atom": 0.28, "bare_sommerfeld_coefficient_mj_per_k2_and_mole_of_atoms": 0.67, "by_depth_below_the_fermi_level_per_ev_and_atom": {"0.5 eV": 0.38, "1 eV": 0.37, "1.5 eV": 0.31, "2 eV": 0.37, "2.5 eV": 0.74, "3 eV": 1.66, "3.5 eV": 1.59, "4 eV": 0.73, "4.5 eV": 0.33, "5 eV": 0.63, "5.5 eV": 1.18, "6 eV": 0.33, "6.5 eV": 0.17, "7 eV": 0.14, "7.5 eV": 0.12, "8 eV": 0.08}}, "thermodynamics": {"method": "Our harmonic sums over the modes of cells 1 and 2, in r²SCAN without spin, by our plane-wave PAW DFT code, at constant volume and with no part for electrons or spins.", "known_error": "They weren't checked against measurements. They leave out anharmonicity, expansion, the glass transition and the configurational entropy.", "heat_capacity_j_per_g_k": {"100 K": 0.315, "150 K": 0.403, "200 K": 0.447, "250 K": 0.47, "300 K": 0.484, "400 K": 0.499, "500 K": 0.506, "600 K": 0.51}, "vibrational_entropy_at_300_k_j_per_k_and_mole_of_atoms": 33.7, "zero_point_energy_mev_per_atom": 32.5}, "run_times": ["r²SCAN ground state and Kubo–Greenwood sums in our DFT code, 6 runs (100 atoms): 182 to 255 s each on 16 vCPUs (AMD EPYC).", "r²SCAN relaxation, perturbation theory and Allen–Feldman sums in our DFT code, 2 runs (100 atoms): 584 to 686 s each on 16 vCPUs (AMD EPYC)."]}